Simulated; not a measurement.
{"formula": "K2SnCl2F4", "space_group": "I4/mmm", "property": "orbital make-up of the electronic states", "method": {"name": "r²SCAN, with Löwdin's projections of the states", "program": "our DFT code", "known_error": "In our tests on 61 crystals, our DFT code and VASP agreed within 0.05 eV on a centre and 1 point on a share nine times in ten, but another choice of orbitals often changes a share by 10 to 60% of itself, and typically moves a centre by 0.1 eV, or by 0.3 for an early metal's d and 0.7 for a metal's p."}, "notes": ["Our DFT code projects the states on free atoms' orbitals, made orthogonal by Löwdin's method, and our own script averages over energy, so counts and shares are approximate.", "A shell's centre is the mean energy of the middle 80% of its filled states, over all its element's atoms, and its marks are the means around their 10% and 90% points. Its count includes its share of the bonds, so a formally empty shell has one too.", "What a shell has below the lowest energy that is counted, as in the 2s bands of N, O and F, is left out, so its count can be short.", "Energies are from the valence-band top, and states are counted down to −12 eV, or −17 for K 3p and Sn 5s. A shell may have gaps between its marks, so its centre is a mean and needn't be a level. Weight in a distant band can pull a mark far out, and the centre too.", "The shares of the highest filled and the lowest empty state are means over any states that are degenerate with them. Those within 0.3 eV can differ, since a flatter band nearby can outweigh that state.", "The rest of the states lies in shells that aren't named, such as most elements' outer s, or in no orbital, as between the atoms. At the lowest empty state it is so large that the named shells are a poor description. Most metals' empty p shells aren't projected on, so their neighbours' counts and shares take in part of that weight.", "These states are calculated without spin–orbit coupling, which would split Sn 5p.", "The remaining notes are on the crystal's structure and ground state.", "The gap of a halide in r²SCAN is typically 25 to 35% too narrow, by our tests."], "structure": {"cell": {"a": 6.935, "c": 8.701}, "sites": [["K", "4d", 0, 0.5, 0.25], ["Sn", "2a", 0, 0, 0], ["Cl", "4e", 0, 0, 0.2789], ["F", "8i", 0.2852, 0, 0]], "relaxed_in": "r²SCAN", "starting_structure": "a calculated one, made by putting other elements into a structure from the Materials Project or the Crystallography Open Database and relaxing it with the learned potential PET-OMat"}, "values": {"filled_shells": {"K 3p": {"electrons_per_atom": 6.0, "centre_eV": -10.0, "lower_mark_eV": -10.1, "upper_mark_eV": -9.9}, "Sn 5s": {"electrons_per_atom": 0.7, "centre_eV": -5.64, "lower_mark_eV": -9.5, "upper_mark_eV": -5.0}, "Sn 5p": {"electrons_per_atom": 0.8, "centre_eV": -3.03, "lower_mark_eV": -3.6, "upper_mark_eV": -1.2}, "Cl 3p": {"electrons_per_atom": 5.5, "centre_eV": -0.4, "lower_mark_eV": -2.0, "upper_mark_eV": -0.1}, "F 2p": {"electrons_per_atom": 5.7, "centre_eV": -2.0, "lower_mark_eV": -3.8, "upper_mark_eV": -1.0}}, "shares_within_0.3_eV_of_the_valence_band_top_percent": {"Cl 3p": 91, "F 2p": 8, "the rest": 1}, "shares_within_0.3_eV_of_the_conduction_band_bottom_percent": {"Sn 5s": 37, "F 2p": 15, "Cl 3p": 12, "the rest": 36}, "shares_of_the_highest_filled_state_percent": {"Cl 3p": 93, "F 2p": 7}, "shares_of_the_lowest_empty_state_percent": {"Sn 5s": 34, "F 2p": 14, "Cl 3p": 11, "the rest": 42}}, "ground_state": {"method": "r²SCAN", "program": "our DFT code", "energy_above_hull_meV_per_atom": 0, "magnetic_order": "none"}, "notes_on_the_results": {"notes": ["The highest energy at which K 3p holds most of the states is −9.87 eV, and the next band begins 4.10 eV above that."]}, "run_times": {"this_property": ["Our DFT code, r²SCAN single point with density of states (9 atoms, 5×5×5 k-mesh, 12×12×12 k-mesh for the density of states): 13 s on 16 vCPUs (Intel Xeon)."]}}